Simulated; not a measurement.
{"formula": "BaCaPdSi3", "space_group": "Fmmm", "property": "orbital make-up of the electronic states", "method": {"name": "r²SCAN, with Löwdin's projections of the states", "program": "our DFT code", "known_error": "In our tests on 61 crystals, our DFT code and VASP agreed within 0.05 eV on a centre and 1 point on a share nine times in ten, but another choice of orbitals often changes a share by 10 to 60% of itself, and typically moves a centre by 0.1 eV, or by 0.3 for an early metal's d and 0.7 for a metal's p."}, "notes": ["Our DFT code projects the states on free atoms' orbitals, made orthogonal by Löwdin's method, and our own script averages over energy, so counts and shares are approximate.", "A shell's centre is the mean energy of the middle 80% of its filled states, over all its element's atoms, and its marks are the means around their 10% and 90% points. Its count includes its share of the bonds, so a formally empty shell has one too.", "Energies are from the Fermi level, and states are counted down to −12 eV, or −17 for Ba 5p and Si 3p. A shell may have gaps between its marks, so its centre is a mean and needn't be a level. Weight in a distant band can pull a mark far out, and the centre too.", "Densities of states are of both spins, and are converged to about 5%, except beside narrow peaks and in dips. Those at the Fermi level are averaged over about 0.1 eV, so beside a steep edge they take in its tail.", "The rest of the states lies in shells that aren't named, such as most elements' outer s, or in no orbital, as between the atoms. Most metals' empty p shells aren't projected on, so their neighbours' counts and shares take in part of that weight.", "The empty d shells of Ba and Ca are projected on for the shares, and not for the counts.", "The d shells of Ba and Ca are wide enough to take in part of the neighbours' states, so their weight at the Fermi level can be too high.", "These states are calculated without spin–orbit coupling, which would split Ba 5p."], "values": {"filled_shells": {"Ba 5p": {"electrons_per_atom": 6.0, "centre_eV": -13.19, "lower_mark_eV": -13.4, "upper_mark_eV": -11.8}, "Pd 4d": {"electrons_per_atom": 9.5, "centre_eV": -3.09, "lower_mark_eV": -4.3, "upper_mark_eV": -1.7}, "Si 3p": {"electrons_per_atom": 3.3, "centre_eV": -2.75, "lower_mark_eV": -6.9, "upper_mark_eV": -0.5}}, "states_at_the_fermi_level_per_eV_per_atom": 0.45, "mean_states_per_eV_per_atom_in_ranges_from_the_fermi_level": {"−1.5 to 0 eV": 0.53, "−0.3 to 0 eV": 0.56, "0 to 0.3 eV": 0.4, "0 to 1.5 eV": 0.33}, "shares_at_the_fermi_level_percent": {"Si 3p": 52, "Ba 5d": 15, "Ca 3d": 13, "Pd 4d": 10, "the rest": 9}, "states_at_the_fermi_level_per_eV_per_atom_of_its_element": {"Ba 5d": 0.4, "Ca 3d": 0.36, "Pd 4d": 0.27, "Si 3p": 0.47}}, "structure": {"cell": {"a": 8.321, "b": 9.244, "c": 14.578}, "sites": [["Ba", "8f", 0.25, 0.25, 0.25], ["Ca", "8h", 0, 0.2468, 0], ["Pd", "8i", 0, 0, 0.1633], ["Si", "8i", 0, 0, 0.339], ["Si", "16n", 0.2488, 0, 0.4208]], "relaxed_in": "r²SCAN", "starting_structure": "a calculated one from the Open Quantum Materials Database"}, "ground_state": {"method": "r²SCAN", "program": "our DFT code", "energy_above_hull_meV_per_atom": 50, "magnetic_order": "none"}, "notes_on_the_results": {"notes": ["Within 1.5 eV of the Fermi level the density of states, per eV and atom and averaged over about 0.1 eV, is highest (0.83) at −1.45 eV. Within 1.5 eV of the Fermi level it is lowest (0.12) at +0.50 eV."]}, "run_times": {"this_property": ["Our DFT code, r²SCAN single point with density of states, 2 runs (12 atoms, 6×6×6 k-mesh, 12×12×12 k-mesh for the density of states): 25 s each on 16 vCPUs (AMD EPYC).", "Of these, the runs added for the analysis of the shells (methods run: r²SCAN) used 6.7 vCPU-minutes.", "Of these, the runs added for the analysis of the Fermi level (methods run: r²SCAN) used 6.7 vCPU-minutes.", "A calculation may also rest on runs that weren't added for it."]}}